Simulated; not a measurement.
{"formula": "Fe2NiAuN", "space_group": "P4/mmm", "property": "plasma frequency and Fermi velocity", "method": {"name": "r²SCAN", "program": "The DFT code and BoltzTraP2 26.3.1", "known_error": "In our tests on 28 metals, its plasma frequencies missed the measured ones by 13% in the median and were mostly too high, most of all in the magnets Fe and FeSn, at 1.7 and 2.6 times the measured."}, "notes": ["BoltzTraP2 interpolated the bands from 1963 irreducible k-points. The sums over the Fermi surface are at 300 K, without spin–orbit coupling. The plasma frequency is Drude's, unscreened. All electrons are taken to have one mean free path λ, which isn't calculated. Correlations that make electrons heavier are left out.", "These are the figures of the magnetic order that is given, and can change much with that order.", "The remaining notes are on the crystal's structure and ground state.", "r²SCAN can give a metal moments that are too large, or that the real one lacks, and can choose the wrong order."], "caution": "The crystal's structure or ground state is in some doubt; see the notes after the results.", "values": {"plasma_frequency_eV": 2.32, "rms_fermi_velocity_1e5_m_per_s": 2.5, "resistivity_times_mean_free_path_1e-16_ohm_m2": 24.5, "lowest_plasma_frequency_eV": 1.95, "highest_plasma_frequency_eV": 2.48, "resistivity_times_mean_free_path_along_best_axis_1e-16_ohm_m2": 21.7, "resistivity_times_mean_free_path_along_worst_axis_1e-16_ohm_m2": 33.2}, "structure": {"cell": {"a": 3.892, "c": 3.858}, "sites": [["Fe", "2e", 0, 0.5, 0.5], ["Ni", "1a", 0, 0, 0], ["Au", "1c", 0.5, 0.5, 0], ["N", "1b", 0, 0, 0.5]], "relaxed_in": "r²SCAN", "starting_structure": "a calculated one from the Alexandria database"}, "ground_state": {"method": "r²SCAN", "program": "dft", "energy_above_hull_meV_per_atom": 5, "magnetic_order": "antiferromagnetic"}, "notes_on_the_results": {"notes": ["The plasma frequency is 2.48 eV in the ab plane and 1.95 along c, with a root mean square of 2.32. On their own k-mesh, these sums have 0.38 states per eV and atom at the Fermi level.", "The resistivity times λ is 21.7 × 10⁻¹⁶ Ω m² in the ab plane and 33.2 along c, with a harmonic mean of 24.5.", "The remaining notes are on the crystal's structure and ground state.", "In its magnetic order, a distortion strains the crystal by up to 2.7%, which is averaged out in the structure that is given."]}, "run_times": {"this_property": ["r²SCAN single point with band energies, 10 runs (10 atoms, 9×9×9 k-mesh, spin-polarised): from 20 s (bands at 106 k-points) to 37 s (bands at 654 k-points) on 16 vCPUs (AMD EPYC), summing to 5.0 min.", "BoltzTraP2, band interpolation and Boltzmann transport, 4 runs (10 atoms, 10 bands): from 4 s (106 irreducible k-points) to 23 s (1,963 irreducible k-points) on 4 vCPUs (AMD EPYC), summing to 39 s.", "Together these used 83 vCPU-minutes."]}}